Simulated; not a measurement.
{"formula": "Sr4Al3Ge", "space_group": "Pmm2", "property": "orbital make-up of the electronic states", "method": {"name": "r²SCAN, with Löwdin's projections of the states", "program": "our DFT code", "known_error": "In our tests on 61 crystals, our DFT code and VASP agreed within 0.05 eV on a centre and 1 point on a share nine times in ten, but another choice of orbitals often changes a share by 10 to 60% of itself, and typically moves a centre by 0.1 eV, or by 0.3 for an early metal's d and 0.7 for a metal's p."}, "notes": ["Our DFT code projects the states on free atoms' orbitals, made orthogonal by Löwdin's method, and our own script averages over energy, so counts and shares are approximate.", "A shell's centre is the mean energy of the middle 80% of its filled states, over all its element's atoms, and its marks are the means around their 10% and 90% points. Its count includes its share of the bonds, so a formally empty shell has one too.", "Energies are from the Fermi level, and states are counted down to −17 eV. A shell may have gaps between its marks, so its centre is a mean and needn't be a level. Weight in a distant band can pull a mark far out, and the centre too.", "Densities of states are of both spins, and are converged to about 5%, except beside narrow peaks and in dips. Those at the Fermi level are averaged over about 0.1 eV, so beside a steep edge they take in its tail.", "The rest of the states lies in shells that aren't named, such as most elements' outer s, or in no orbital, as between the atoms. Most metals' empty p shells aren't projected on, so their neighbours' counts and shares take in part of that weight.", "The empty d shell of Sr is projected on for the shares, and not for the counts.", "The d shell of Sr is wide enough to take in part of the neighbours' states, so its weight at the Fermi level can be too high."], "caution": "The crystal's structure or ground state is in some doubt; see the notes after the results.", "values": {"filled_shells": {"Al 3p": {"electrons_per_atom": 2.8, "centre_eV": -1.41, "lower_mark_eV": -4.5, "upper_mark_eV": -0.2}, "Ge 4s": {"electrons_per_atom": 1.5, "centre_eV": -8.07, "lower_mark_eV": -8.8, "upper_mark_eV": -4.3}, "Ge 4p": {"electrons_per_atom": 3.7, "centre_eV": -1.8, "lower_mark_eV": -4.3, "upper_mark_eV": -0.6}}, "states_at_the_fermi_level_per_eV_per_atom": 0.65, "mean_states_per_eV_per_atom_in_ranges_from_the_fermi_level": {"−1.5 to 0 eV": 0.71, "−0.3 to 0 eV": 0.72, "0 to 0.3 eV": 0.55, "0 to 1.5 eV": 0.58}, "shares_at_the_fermi_level_percent": {"Al 3p": 46, "Sr 4d": 41, "Ge 4p": 5, "the rest": 7}, "states_at_the_fermi_level_per_eV_per_atom_of_its_element": {"Sr 4d": 0.54, "Al 3p": 0.79, "Ge 4s": 0.011, "Ge 4p": 0.28}}, "structure": {"cell": {"a": 4.436, "b": 4.83, "c": 12.078}, "sites": [["Sr", "1a", 0, 0, 0], ["Sr", "1b", 0, 0.5, 0.4967], ["Sr", "1c", 0.5, 0, 0.2766], ["Sr", "1d", 0.5, 0.5, 0.788], ["Al", "1a", 0, 0, 0.7001], ["Al", "1b", 0, 0.5, 0.1962], ["Al", "1c", 0.5, 0, 0.5838], ["Ge", "1d", 0.5, 0.5, 0.0724]], "relaxed_in": "r²SCAN", "starting_structure": "a calculated one from the Alexandria database"}, "ground_state": {"method": "r²SCAN", "program": "our DFT code", "energy_above_hull_meV_per_atom": 64, "magnetic_order": "ferromagnetic", "kind_of_order_is_decided_in_this_method": false}, "notes_on_the_results": {"notes": ["Within 1.5 eV of the Fermi level the density of states, per eV and atom and averaged over about 0.1 eV, is highest (0.88) at −0.50 eV. It stays above half of that from −2.43 to +0.28 eV, which reaches beyond those 1.5 eV. Within 1.5 eV of the Fermi level it is lowest (0.38) at +0.45 eV.", "The remaining notes are on the crystal's structure and ground state.", "The magnetic order is undecided, since no order with opposed spins was tried. DFT often gives a metal weak moments that the real one lacks, so this one's may not be real."]}, "run_times": {"this_property": ["Our DFT code, r²SCAN single point with density of states, 6 runs (8 atoms, 1,260-point k-mesh for the density of states, spin-polarised): from 87 s to 2.6 min (both of those: 192 k-points) on 16 vCPUs (AMD EPYC), summing to 13 min.", "Of these, the runs added for the analysis of the shells (methods run: r²SCAN) used 1.7 vCPU-hours.", "Of these, the runs added for the analysis of the Fermi level (methods run: r²SCAN) used 1.7 vCPU-hours.", "A calculation may also rest on runs that weren't added for it."]}}